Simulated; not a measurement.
{"formula": "Sc8RhPd2", "space_group": "C2/m", "property": "surface energy and work function", "of": {"face": "(0 1 0)", "termination": "Sc8RhPd2, with Sc8RhPd2 at 2.39 Å beneath it as cut"}, "method": {"name": "r²SCAN on a slab", "program": "dft", "known_error": "In our r²SCAN tests, work functions were 0.2 eV too low on average and up to 0.7 (37 faces of 16 crystals), and five elements' mean surface energies within 21% of measurement; compounds' are untested."}, "notes": ["The surface stress is rough: in our test on one face of a metal, it went from 0.8 to 1.9 N/m with the mesh and the thickness.", "The cut breaks 25.1 Sc–Sc (3.12 to 3.65 Å), 12.6 Sc–Pd (2.95 to 3.07 Å) and 4.2 Sc–Rh (2.85 Å) bonds per nm², for the two new faces together.", "The slab is bare and stoichiometric. A learned potential (PET-OMat) chose its cut and starting positions, from which r²SCAN relaxed it. A reconstruction may have been missed, and no other thickness was tried."], "structure": {"cell": {"a": 15.891, "b": 4.777, "c": 6.373, "beta": 109.33}, "sites": [["Sc", "4i", 0.0964, 0, 0.4419], ["Sc", "4i", 0.1657, 0, 0.9642], ["Sc", "4i", 0.3042, 0, 0.7035], ["Sc", "4i", 0.4707, 0, 0.2096], ["Rh", "2a", 0, 0, 0], ["Pd", "4i", 0.3182, 0, 0.3049]], "relaxed_in": "r²SCAN", "starting_structure": "a calculated one from the Alexandria database", "slab": {"atoms": 55, "thickness_A": 11.9, "surface_cell": {"a": 6.37, "b": 15.04, "gamma": 85.8}}}, "values": {"surface_energy_J_per_m2": 1.4, "work_function_eV": 3.53, "tensile_surface_stress_averaged_over_directions_N_per_m": 0.9, "outer_atoms_move_out_from_slab_middle_A": {"Sc": {"least": -0.14, "greatest": 0.27}, "Rh": -0.45, "Pd": -0.34}}, "ground_state": {"method": "r²SCAN", "program": "dft", "energy_above_hull_meV_per_atom": 19, "magnetic_order": "none"}, "run_times": {"this_property": ["The learned potential PET-OMat, first guess at the structure, which DFT may not use (11 atoms): 14 s on 4 vCPUs (AMD EPYC).", "The learned potential PET-OMat, screening and relaxations of candidate slabs, 4 runs (at most 112 atoms): from 35 s (1 face) to 5.2 min (15 faces) on 16 vCPUs, summing to 7.8 min.", "r²SCAN relaxation in a fixed cell, 5 runs (cell with vacuum): from 44 s (22 atoms, 48 k-points, 5 steps) to 4.3 min (44 atoms, 24 k-points, 9 steps) on 16 vCPUs (Intel Xeon), summing to 10 min.", "r²SCAN single point, 9 runs: from 44 s (11 atoms, 924 k-points) to 2.1 min (44 atoms, 48 k-points, cell with vacuum) on 16 vCPUs (Intel Xeon), summing to 12 min.", "Together these used 8.0 vCPU-hours.", "These runs were for 5 cuts of its faces together."]}}